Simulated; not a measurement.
{"material": "amorphous Ge₃₃As₁₇Te₅₀", "family": "infrared chalcogenide glasses", "design": {"base": "Te", "second": "As", "second_percent": 17, "third": "Ge", "third_percent": 33, "fourth": null, "fourth_percent": 0}, "nominal_atomic_percent": {"As": 17.0, "Ge": 33.0, "Te": 50.0}, "method": "One cell of this glass, which learned potentials quenched from the melt and DFT then relaxed. One cell's values scatter about the glass's. The melts were cooled under a load, which was chosen to bring six trial glasses near their measured densities. So fast a quench leaves more disorder than a real glass has, and the composition may really crystallise or unmix. VASP then calculated the cells in r²SCAN+rVV10 at one k-point, without spin. A cell counts as relaxed if no force is over 0.15 eV/Å. A learned potential proposes how the ions follow a strain or a field, and directions in which it slides are pinned. That can leave one cell's modulus a fifth too high. The moduli are Voigt's averages, an upper bound. Neighbours are counted within 0.4 Å of the sum of their covalent radii but not across four-membered rings, and their means are over the atoms. The mean bond length averages each kind of bond's median. The formation energy is from the elements' crystals and molecules, whose runs had their own cutoff and k-meshes, with no correction. The electrons' responses are plain r²SCAN's. The spectrum is of independent electrons on a finer mesh, with the empty bands raised by HSE06's shift. Tauc's line is fitted where α is 100,000 to 400,000 per cm. The index is at 1550 nm, from that spectrum alone. The index leaves out the defects' absorption, below the Tauc gap or under 0.25 eV in r²SCAN. A nearly gapless cell's index can be a fifth from the others'.", "check_against_measurements": {"summary": "Against measurements on chalcogenide films and glasses, this method's mean error, and its root-mean-square error in a change, were: density 3% low and 4% (32 cases, and 1 with no value); Young's modulus 14% low and 20% (32 cases); index 7% high and 11% (18 cases); dielectric constant κ 4% high and 24% (8 cases, and 2 with no value); Tauc gap 22% low and 29% (27 cases). Over amorphous materials of all sorts, they were 1% high and 2% for 50 bond lengths, and 1% high and 13% for 53 coordination numbers. Between like materials the Tauc gap did no better than predicting no change. There were too few cases to judge dielectric constant κ. No formation energy or thermal conductivity was compared.", "properties": {"density": {"bar": "met", "least_change_taken_as_resolved": "10%"}, "Young's modulus": {"bar": "missed, with an error in a change of 20%, against a bar of 13% and 44% for predicting no change", "least_change_taken_as_resolved": "22%"}, "refractive index": {"bar": "missed, with an error in a change of 11%, against a bar of 3.5% and 22% for predicting no change", "least_change_taken_as_resolved": "13%"}, "mean bond length": {"bar": "missed, with an error in a change of 2.7% among films, against a bar of 2% and 22% for predicting no change", "least_change_taken_as_resolved": "4%"}, "mean coordination number": {"bar": "missed, with an error in a change of 13% (15% among films), against a bar of 10% and 69% for predicting no change", "least_change_taken_as_resolved": "17%"}}, "failed": {"Tauc gap, between like materials": "an error in a change of 29%, against a bar of 9% and 24% for predicting no change"}}, "atoms_in_the_cell": {"As": 18, "Ge": 34, "Te": 52}, "density_g_per_cm3": 5.33, "youngs_modulus_gpa": 23.631, "mean_coordination": 2.846, "mean_bond_length_angstrom": 2.635, "formation_energy_ev_per_atom": 0.061, "static_dielectric_constant": 23.69, "refractive_index": 4.314, "tauc_gap_ev": 0.654, "bulk_modulus_gpa": 20.061, "shear_modulus_gpa": 9.063, "electronic_dielectric_constant": 14.627, "hse06_gap_between_levels_at_gamma_ev": 0.802, "failures": [], "structure_from_the_learned_potential": {"cubic_cell_side_angstrom": 14.747, "positions_angstrom": {"As": [[14.56, 6.552, 14.647], [0.199, 9.814, 2.511], [10.385, 12.375, 2.499], [11.659, 12.584, 11.03], [2.496, 11.777, 14.142], [10.124, 5.25, 11.172], [2.255, 8.492, 2.605], [11.839, 8.524, 10.871], [10.205, 2.843, 11.636], [8.497, 11.073, 6.157], [1.642, 7.224, 4.586], [13.594, 4.83, 6.621], [13.598, 7.11, 5.55], [11.239, 9.932, 7.337], [3.838, 6.253, 4.168], [10.438, 5.724, 7.796], [11.301, 4.069, 6.169], [8.035, 12.619, 1.764]], "Ge": [[11.821, 10.496, 12.32], [10.186, 12.429, 4.95], [5.853, 12.251, 9.474], [13.06, 3.221, 12.26], [2.048, 6.619, 0.973], [3.825, 8.589, 13.215], [1.943, 12.602, 7.915], [10.757, 0.118, 5.281], [5.804, 3.601, 6.009], [9.27, 4.942, 0.015], [14.327, 1.1, 6.914], [8.329, 3.196, 13.184], [13.891, 14.296, 14.073], [4.415, 14.152, 2.356], [4.765, 6.952, 7.546], [13.851, 8.878, 0.529], [10.84, 5.369, 4.071], [4.754, 10.269, 1.587], [0.534, 4.343, 11.809], [2.262, 0.334, 1.169], [3.604, 9.456, 9.311], [6.193, 11.548, 5.067], [8.184, 1.912, 3.05], [1.43, 2.573, 0.411], [6.48, 7.676, 10.642], [6.904, 3.447, 9.471], [4.321, 2.956, 2.77], [11.297, 7.623, 6.461], [5.781, 0.993, 6.369], [8.613, 7.989, 13.188], [9.543, 11.749, 10.093], [0.586, 1.649, 9.137], [1.441, 11.768, 1.685], [13.05, 9.607, 8.979]], "Te": [[12.263, 5.147, 9.628], [6.947, 13.892, 3.802], [10.531, 14.72, 14.191], [9.982, 10.2, 14.227], [0.377, 6.963, 12.146], [1.863, 14.252, 13.384], [3.383, 4.668, 6.203], [1.887, 4.329, 2.386], [6.18, 9.351, 8.486], [4.404, 6.435, 14.729], [0.865, 13.909, 5.799], [10.959, 0.197, 2.45], [14.507, 2.922, 5.052], [11.412, 8.537, 1.404], [4.873, 1.888, 8.878], [10.246, 3.661, 2.139], [9.404, 7.448, 4.644], [14.184, 10.627, 13.379], [3.614, 11.504, 10.906], [9.214, 2.256, 9.282], [2.603, 3.28, 12.979], [3.358, 11.769, 3.524], [8.802, 1.85, 5.744], [3.775, 7.192, 10.79], [6.361, 9.486, 12.666], [13.586, 2.274, 0.032], [8.189, 12.742, 12.078], [4.892, 1.847, 0.53], [8.592, 12.941, 7.982], [4.977, 12.468, 14.704], [13.864, 11.96, 9.689], [12.465, 11.207, 5.426], [7.367, 10.203, 2.512], [9.41, 9.089, 9.979], [4.672, 12.948, 7.119], [2.378, 14.614, 9.643], [2.364, 8.839, 6.746], [3.44, 1.182, 4.518], [6.391, 14.563, 10.799], [6.482, 4.301, 3.498], [7.95, 0.992, 14.539], [14.569, 13.819, 1.998], [6.354, 4.321, 11.916], [11.936, 0.379, 7.616], [0.214, 7.887, 8.416], [5.338, 8.162, 5.196], [13.051, 6.323, 3.053], [7.111, 5.343, 7.58], [1.389, 4.118, 9.353], [7.834, 6.909, 0.818], [13.55, 0.981, 10.905], [11.31, 5.924, 13.422]]}}, "structure_relaxed_by_dft": {"cubic_cell_side_angstrom": 14.822, "positions_angstrom": {"As": [[14.664, 6.601, 14.664], [0.214, 9.91, 2.39], [10.504, 12.515, 2.386], [11.689, 12.661, 10.945], [2.591, 12.075, 14.142], [10.11, 5.206, 11.036], [2.297, 8.63, 2.442], [12.122, 8.55, 10.767], [10.269, 2.823, 11.685], [8.677, 10.835, 6.026], [1.834, 7.589, 4.59], [13.621, 4.903, 6.585], [13.805, 7.092, 5.394], [11.555, 10.081, 7.234], [4.098, 6.599, 4.498], [10.551, 6.005, 7.703], [11.317, 4.23, 6.139], [8.104, 12.814, 1.752]], "Ge": [[11.979, 10.544, 12.196], [10.257, 12.311, 4.843], [5.031, 11.902, 9.479], [13.028, 3.217, 12.465], [2.06, 6.587, 1.02], [3.815, 8.496, 13.512], [1.738, 12.644, 7.91], [10.436, 14.765, 5.373], [5.671, 3.576, 6.259], [9.314, 4.937, 14.804], [14.301, 1.081, 6.931], [8.446, 3.119, 13.305], [13.84, 14.471, 14.267], [4.52, 14.401, 2.357], [5.154, 7.009, 7.953], [14.03, 8.968, 0.366], [10.914, 5.437, 3.964], [4.779, 10.432, 1.391], [0.474, 4.252, 11.965], [2.284, 0.447, 1.251], [3.477, 8.766, 9.281], [6.419, 11.369, 4.848], [8.019, 2.08, 3.22], [1.395, 2.694, 0.625], [6.479, 7.802, 11.057], [6.772, 3.311, 9.667], [4.472, 3.051, 2.909], [11.563, 7.787, 6.33], [5.578, 0.876, 6.536], [8.553, 8.005, 13.223], [9.668, 11.67, 9.89], [0.365, 1.556, 9.243], [1.495, 11.893, 1.622], [13.333, 9.749, 8.905]], "Te": [[12.276, 5.149, 9.511], [7.126, 13.937, 3.932], [10.918, 14.701, 13.812], [10.157, 10.235, 14.137], [0.295, 6.902, 12.129], [1.848, 14.532, 13.512], [3.431, 5.103, 6.566], [2.021, 4.412, 2.623], [6.405, 9.654, 9.014], [4.563, 6.505, 0.335], [0.907, 14.078, 5.779], [11.143, 0.188, 2.8], [14.632, 2.973, 5.129], [11.569, 8.613, 1.24], [4.63, 1.95, 8.946], [10.222, 3.634, 2.163], [9.627, 7.63, 4.544], [14.327, 10.755, 13.318], [2.947, 10.969, 10.73], [8.864, 1.756, 9.781], [2.598, 3.484, 13.314], [3.411, 11.794, 3.469], [8.773, 1.945, 5.816], [3.877, 6.889, 11.199], [6.244, 9.639, 13.057], [13.625, 2.331, 0.176], [8.245, 12.566, 11.914], [5.186, 1.922, 0.711], [8.428, 12.736, 7.81], [5.057, 12.779, 14.793], [13.983, 12.161, 9.631], [12.692, 11.433, 5.328], [7.382, 10.334, 2.365], [9.682, 8.986, 9.885], [4.451, 12.794, 7.065], [2.237, 14.624, 9.657], [1.787, 9.745, 6.127], [3.421, 1.338, 4.678], [6.271, 13.94, 10.595], [6.526, 4.468, 3.787], [8.36, 0.82, 14.532], [14.753, 13.969, 2.058], [6.374, 4.208, 12.123], [11.88, 0.389, 7.531], [0.644, 8.28, 8.259], [5.654, 8.336, 5.689], [13.19, 6.324, 2.961], [7.313, 5.133, 7.751], [1.266, 3.993, 9.485], [7.928, 6.927, 0.828], [13.41, 0.96, 11.055], [11.205, 6.06, 13.296]]}}, "run_times": ["melt and quench on a learned NEP in LAMMPS, and an anneal on PET-MAD-S 1.6, 6 runs (96 to 104 atoms): 1,111 to 1,250 s each on 4 vCPUs (AMD EPYC).", "r²SCAN+rVV10 relaxation in VASP, 6 runs (96 to 104 atoms): 507 to 2,726 s each on 16 vCPUs (AMD EPYC, Intel Xeon).", "r²SCAN response to a field in VASP, 4 runs (96 to 104 atoms): 1,159 to 2,293 s each on 16 vCPUs (Intel Xeon).", "r²SCAN+rVV10 force constants in VASP, 4 runs (96 to 104 atoms): 507 to 736 s each on 16 vCPUs (AMD EPYC, Intel Xeon).", "r²SCAN+rVV10 elastic constants in VASP, 6 runs (96 to 104 atoms): 776 to 1,518 s each on 16 vCPUs (AMD EPYC, Intel Xeon).", "HSE06 levels in VASP, 4 runs (96 to 104 atoms): 145 to 277 s each on 16 vCPUs (AMD EPYC, Intel Xeon).", "r²SCAN optical spectrum in VASP, 4 runs (96 to 104 atoms): 421 to 775 s each on 16 vCPUs (AMD EPYC)."]}